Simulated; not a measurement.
{"formula": "InRh3O6", "space_group": "Cmmm", "property": "band gap", "method": {"name": "HSE06, without phonons or spin–orbit coupling", "program": "dft", "known_error": "In our tests HSE06 left no gap in two magnets that are measured to have one of about 1 eV or more."}, "notes": ["The calculation keeps the crystal's symmetry, so it could miss a gap that needs orbitals or charges to order, or atoms to pair.", "Spin–orbit coupling, which is left out, can open a gap in a partly filled 4d or 5d shell.", "An atomic sphere holds only a third to three quarters of a 4d or 5d ion's spin.", "The remaining notes are on the crystal's structure and ground state.", "Without a U, r²SCAN can turn an insulating oxide or halide with moments into a metal.", "r²SCAN can give a metal moments that are too large, or that the real one lacks, and can choose the wrong order."], "caution": "The crystal's structure or ground state is in some doubt; see the notes after the results.", "values": {"band_gap_eV": 0.0, "sizes_of_the_largest_moments_within_atomic_spheres_μB": {"Rh": 0.92}}, "structure": {"cell": {"a": 7.108, "b": 10.045, "c": 3.16}, "sites": [["In", "2a", 0, 0, 0], ["Rh", "2b", 0.5, 0, 0], ["Rh", "4f", 0.25, 0.25, 0.5], ["O", "4j", 0, 0.1511, 0.5], ["O", "8p", 0.2019, 0.3697, 0]], "relaxed_in": "r²SCAN", "starting_structure": "a calculated one from the Alexandria database"}, "ground_state": {"method": "r²SCAN", "program": "dft", "energy_above_hull_meV_per_atom": 9, "band_gap_eV": 0.0, "magnetic_order": "antiferromagnetic"}, "notes_on_the_results": {"notes": ["The remaining notes are on the crystal's structure and ground state.", "The ground state leaves out spin–orbit coupling, which is strong on Rh, and can change or remove the moments, and with them the order and any gap."]}, "run_times": {"this_property": ["HSE06 single point with band energies, 2 runs (40 atoms, 36 k-points, bands at 14 k-points, spin-polarised): 25 to 41 min each on 32 vCPUs (AMD EPYC).", "PBEsol+U single point, 4 runs (40 atoms, 9 k-points, spin-polarised): 20 s to 2.7 min each on 4 vCPUs (AMD EPYC), summing to 3.9 min.", "PBEsol+U search for the lowest filling of the orbitals (40 atoms, 9 k-points, spin-polarised, light settings): 8.3 min on 4 vCPUs (AMD EPYC).", "Together these used 36 vCPU-hours."]}}